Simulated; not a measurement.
{"material": "ZrRu₂ on GaP(110)", "family": "metallic compounds on III–V and II–VI semiconductors", "design": {"semiconductor": "GaP", "face": "(110)", "contact": "ZrRu2"}, "name": "ZrRu₂ on GaP(110)", "semiconductor": "GaP", "semiconductor_face": "(110)", "contact": "ZrRu2", "contact_structure": "relaxed from COD 1539261", "contact_space_group": "P6_3/mmc", "spin": "none, so any magnetic order is left out", "terminating_element": null, "segregated_element": null, "method": "Periodic cells of alternating semiconductor and contact, each with two interfaces and its own orientation of the contact, which takes the strain. The learned potential PET-MAD chose each cell's endings and arrangement. Our DFT code then relaxed all but the semiconductor's middle in r²SCAN (PAW, 480 eV). A barrier joins r²SCAN's Fermi level to the bulk's HSE06 band edges through the electrostatic potential in that middle, with spin–orbit coupling in the valence edge. It and the interface energy are means of the cell's two interfaces. The interface energy is against the bulk semiconductor and the strained contact, whose strain energy is the learned potential's, at the chemical potentials given, which are in the middle of any range that is left free, and against the pure element for any added atoms. That with no reservoir has each cell at the potentials that favour it least, of those that the two crystals allow. A relaxation has settled once its forces are under 0.12 eV/Å and the next step promises under 0.03 eV, or once they are under 0.35 eV/Å and two steps have gained under 0.03 eV.", "check_against_measurements": {"summary": "This method failed its comparison with measurements on such contacts. Against 47 published barriers of cleanly laid contacts on III–V crystals, nearly all pure metals and two on an antimony-covered face, it was 0.30 eV off (root mean square), and 0.19 eV too low on average. The difference between two contacts on one crystal was 0.22 eV off, which is worse than the 0.17 eV of predicting none, though the difference between two semiconductors under one metal did beat that. These compounds, the ordered alloys and interface energies are unchecked. So these values are this method's, and aren't known to be a real contact's.", "properties": {}}, "notes": ["every interface is clean and at 0 K; the search lets the outer 3 to 4 Å of each crystal mix, which for a reactive metal can take up most or all of the contact, as that may be only 11 Å thick", "the search is short and can miss the lowest arrangement, and the barriers have no image lowering or band bending", "the k-mesh is shifted to leave out the zone's centre, so states at a band's very edge aren't sampled; a negative barrier means that the Fermi level lies in the band, and its size is rough", "VASP supplied the band edges' small steps from the k-mesh to the true extrema, and the spin–orbit shift"], "caution": "Some of these results are doubtful; see the notes after them.", "electron_barrier_eV": 1.0, "hole_barrier_eV": 1.23, "hse06_band_gap_eV": 2.23, "interface_energy_J_per_m2": 0.23, "interface_energy_with_no_reservoir_J_per_m2": 0.59, "values_are": "means over the cells", "cells_without_a_result": 0, "barrier_standard_error_eV": 0.14, "barrier_standard_error_is": "from the 0.14 eV by which such a contact's cells usually scatter", "chemical_potentials_against_the_elements_eV": {"Ga": -0.53, "P": -0.53, "Zr": -0.61, "Ru": -0.3}, "cells": [{"contact_face": "(10-11)", "contact_strains_percent": [6.0, -0.3], "area_angstrom2": 105.0, "formula": "Ga69P70Ru54Zr34", "electron_barrier_eV": 1.0, "hole_barrier_eV": 1.23, "interface_energy_J_per_m2": 0.23, "k_mesh": [6, 2, 1], "largest_force_eV_per_angstrom": 0.079, "relaxation_settled": true, "thickest_mixed_layer_angstrom": 2.5, "contact_atoms": 88, "contact_atoms_over_3.6_angstrom_from_the_semiconductors": 53, "structure_from_the_learned_potential": {"lattice_angstrom": [[0.0, 5.45, 0.0], [-19.269, 0.0, 0.0], [2.589, 2.59, 40.566]], "species": ["Ru", "Ru", "Ru", "Ru", "Ru", "Ru", "Ru", "Ru", "Ru", "Ru", "Zr", "Zr", "Zr", "Zr", "P", "Ru", "Ru", "Ru", "Zr", "Zr", "Ru", "Ru", "Zr", "Ga", "Zr", "P", "Ga", "P", "Ru", "Ga", "Zr", "Ga", "P", "P", "Ga", "P", "P", "P", "Ga", "Ga", "P", "Ga", "Ga", "P", "Ga", "Ga", "Ga", "Ga", "Ga", "Ga", "P", "P", "P", "P", "P", "Ga", "P", "Ga", "P", "Ga", "P", "Ga", "P", "Ga", "P", "Ga", "P", "Ga", "P", "Ga", "P", "Ga", "P", "Ga", "P", "Ga", "P", "Ga", "P", "Ga", "P", "Ga", "P", "Ga", "P", "Ga", "P", "Ga", "P", "Ga", "P", "Ga", "P", "Ga", "P", "Ga", "P", "Ga", "P", "Ga", "P", "Ga", "P", "Ga", "P", "Ga", "P", "Ga", "P", "Ga", "P", "Ga", "P", "Ga", "P", "Ga", "P", "Ga", "P", "Ga", "P", "Ga", "P", "Ga", "P", "P", "P", "P", "P", "P", "Ga", "Ga", "Ga", "Ga", "Ga", "Ga", "Ga", "P", "Ga", "Ga", "P", "Ga", "P", "P", "P", "P", "Ga", "P", "Ga", "P", "Ga", "Ga", "Ga", "P", "P", "Zr", "Ga", "Ru", "P", "P", "Ga", "Ga", "Ga", "P", "Zr", "P", "Zr", "Ru", "P", "Zr", "Ru", "Zr", "Ru", "Ru", "Ru", "Zr", "Zr", "Zr", "Zr", "Ru", "Ru", "Ru", "Ru", "Ru", "Ru", "Ru", "Ru", "Ru", "Ru", "Zr", "Zr", "Ru", "Ru", "Zr", "Zr", "Ru", "Ru", "Zr", "Zr", "Ru", "Ru", "Zr", "Zr", "Ru", "Ru", "Ru", "Ru", "Ru", "Ru", "Ru", "Ru", "Ru", "Ru", "Zr", "Zr", "Ru", "Ru", "Zr", "Zr", "Ru", "Ru", "Zr", "Zr", "Ru", "Ru", "Zr", "Zr"], "cartesian_positions_angstrom": [[-8.06, 2.357, -15.878], [-17.589, 5.164, -15.874], [-8.107, 4.938, -15.809], [-17.579, 2.257, -15.848], [-0.649, 3.71, -15.672], [-10.351, 1.011, -15.608], [-12.55, 5.1, -15.329], [-2.805, 2.294, -15.239], [-2.91, 4.979, -15.224], [-12.631, 2.38, -15.157], [-5.671, 0.813, -14.722], [-15.216, 3.77, -14.794], [-0.419, 0.977, -14.177], [-10.418, 3.745, -13.994], [-14.007, 0.889, -14.029], [-7.192, 3.601, -13.786], [-16.276, 0.932, -13.816], [-4.478, 3.587, -13.652], [-18.142, 3.701, -13.543], [-8.597, 0.953, -13.411], [-11.403, 0.992, -13.161], [-1.819, 3.712, -13.114], [-3.109, 1.023, -12.659], [-5.947, 1.941, -12.256], [-13.261, 2.811, -12.208], [-8.527, 4.089, -11.953], [-16.112, 4.491, -11.972], [-0.411, 5.11, -11.904], [-13.907, 5.45, -11.915], [-17.107, 2.014, -11.702], [-5.966, 4.756, -11.625], [-0.566, 2.264, -11.587], [-11.666, 4.777, -11.592], [-3.475, 3.896, -11.534], [-10.381, 2.475, -11.432], [-5.809, 1.422, -9.837], [-13.425, 1.476, -9.802], [-1.809, 1.476, -9.635], [-3.735, 5.505, -9.674], [-15.253, 5.38, -9.644], [-17.236, 1.197, -9.534], [-7.903, 5.484, -9.674], [0.013, 5.426, -9.563], [-9.673, 1.506, -9.444], [-11.531, 5.568, -9.395], [-13.51, 2.687, -7.724], [-5.798, 2.751, -7.773], [-17.3, 2.695, -7.713], [-1.947, 2.758, -7.68], [-9.624, 2.819, -7.547], [-3.861, 4.131, -7.747], [-15.382, 4.061, -7.721], [-7.707, 4.145, -7.72], [-19.247, 4.021, -7.71], [-11.594, 4.072, -7.635], [-11.581, 0.009, -5.742], [-13.496, 1.351, -5.785], [-7.678, 0.027, -5.757], [-9.627, 1.346, -5.74], [-3.86, 0.008, -5.773], [-5.768, 1.394, -5.827], [0.016, -0.011, -5.793], [-1.93, 1.352, -5.793], [-15.407, -0.021, -5.784], [-17.327, 1.35, -5.781], [-9.634, 2.725, -3.854], [-11.561, 4.088, -3.854], [-5.781, 2.725, -3.854], [-7.708, 4.088, -3.854], [-1.927, 2.725, -3.854], [-3.854, 4.088, -3.854], [-17.342, 2.725, -3.854], [0.0, 4.088, -3.854], [-13.488, 2.725, -3.854], [-15.415, 4.088, -3.854], [-7.708, 0.0, -1.927], [-9.634, 1.362, -1.927], [-3.854, 0.0, -1.927], [-5.781, 1.362, -1.927], [-19.269, 0.0, -1.927], [-1.927, 1.362, -1.927], [-15.415, 0.0, -1.927], [-17.342, 1.362, -1.927], [-11.561, 0.0, -1.927], [-13.488, 1.362, -1.927], [-5.781, 2.725, 0.0], [-7.708, 4.088, 0.0], [-1.927, 2.725, 0.0], [-3.854, 4.088, 0.0], [-17.342, 2.725, 0.0], [0.0, 4.088, 0.0], [-13.488, 2.725, 0.0], [-15.415, 4.088, 0.0], [-9.634, 2.725, 0.0], [-11.561, 4.088, 0.0], [-3.854, 0.0, 1.927], [-5.781, 1.362, 1.927], [-19.269, 0.0, 1.927], [-1.927, 1.362, 1.927], [-15.415, 0.0, 1.927], [-17.342, 1.362, 1.927], [-11.561, 0.0, 1.927], [-13.488, 1.362, 1.927], [-7.708, 0.0, 1.927], [-9.634, 1.362, 1.927], [-1.927, 2.725, 3.854], [-3.854, 4.088, 3.854], [-17.342, 2.725, 3.854], [0.0, 4.088, 3.854], [-13.488, 2.725, 3.854], [-15.415, 4.088, 3.854], [-9.634, 2.725, 3.854], [-11.561, 4.088, 3.854], [-5.781, 2.725, 3.854], [-7.708, 4.088, 3.854], [0.002, 0.013, 5.755], [-1.942, 1.35, 5.765], [-15.4, -0.002, 5.774], [-17.331, 1.354, 5.758], [-11.571, -0.017, 5.791], [-13.484, 1.36, 5.791], [-7.719, 0.004, 5.781], [-9.645, 1.354, 5.794], [-3.867, -0.008, 5.772], [-5.79, 1.359, 5.792], [-19.269, 4.055, 7.642], [-3.87, 4.081, 7.712], [-15.393, 4.105, 7.715], [-7.731, 4.069, 7.719], [-11.583, 4.06, 7.726], [-17.311, 2.746, 7.648], [-1.932, 2.722, 7.668], [-5.804, 2.72, 7.715], [-9.651, 2.714, 7.718], [-13.508, 2.698, 7.735], [-19.212, 5.442, 9.509], [-3.852, 5.528, 9.577], [-17.333, 1.349, 9.53], [-11.593, 5.43, 9.634], [-15.416, 5.449, 9.667], [-1.875, 1.338, 9.58], [-7.727, 5.332, 9.685], [-5.84, 1.334, 9.662], [-9.643, 1.333, 9.661], [-13.494, 1.401, 9.721], [-3.851, 4.075, 11.412], [-1.879, 2.82, 11.378], [-19.21, 4.18, 11.499], [-5.777, 2.783, 11.535], [-15.596, 4.015, 11.55], [-17.479, 2.516, 11.54], [-10.422, 2.397, 11.634], [-13.56, 2.837, 11.653], [-11.672, 4.34, 11.722], [-7.83, 4.074, 11.76], [-8.18, 1.315, 12.687], [-18.644, 0.574, 13.026], [-10.981, 0.507, 13.339], [-1.999, 2.136, 13.628], [-13.109, 1.479, 13.606], [-3.462, 4.187, 13.692], [-16.068, 4.875, 13.707], [-6.587, 4.798, 13.796], [-5.914, 2.02, 13.947], [-18.808, 3.271, 14.267], [-16.255, 2.382, 14.278], [-10.321, 3.495, 14.406], [-1.043, 0.549, 14.96], [-9.287, 0.814, 14.969], [-13.617, 3.663, 15.094], [-7.812, 2.829, 15.187], [-3.872, 0.94, 15.286], [-14.743, 0.9, 15.235], [-17.586, 0.692, 15.361], [-5.194, 3.73, 15.49], [-2.141, 3.548, 15.981], [-11.867, 0.831, 15.876], [-6.827, 0.629, 16.378], [-16.425, 3.697, 16.505], [-9.344, 4.732, 16.786], [-19.143, 2.074, 16.933], [-19.138, 4.854, 17.042], [-9.623, 2.108, 17.007], [-11.749, 3.583, 17.13], [-2.073, 0.792, 17.482], [-4.39, 2.221, 17.62], [-14.07, 5.034, 17.534], [-14.01, 2.142, 17.547], [-4.341, 4.79, 17.686], [-7.049, 3.394, 18.081], [-16.695, 0.916, 18.1], [-8.514, 0.732, 18.787], [-18.15, 3.485, 18.856], [-1.911, 3.506, 19.018], [-11.512, 0.776, 18.888], [-5.936, 0.749, 19.196], [-15.526, 3.567, 19.211], [-9.85, 3.507, 19.576], [-0.219, 0.786, 19.628], [-3.349, 0.824, 19.659], [-12.879, 3.566, 19.428], [-4.762, 3.518, 20.288], [-14.347, 0.832, 20.169], [-7.493, 4.808, 20.808], [-17.099, 2.122, 20.813], [-7.495, 2.164, 20.793], [-17.106, 4.944, 20.801], [-0.068, 3.535, 21.194], [-9.709, 0.795, 21.109], [-2.351, 4.881, 21.518], [-11.961, 2.215, 21.391], [-2.307, 2.086, 21.532], [-11.977, 4.864, 21.408], [-5.112, 0.8, 22.054], [-14.716, 3.557, 21.933], [-6.484, 3.514, 22.698], [-16.045, 0.823, 22.704], [-19.18, 0.804, 22.721], [-9.542, 3.522, 22.704], [-3.909, 3.463, 23.114], [-13.51, 0.854, 23.012], [-7.894, 0.798, 23.436], [-17.488, 3.536, 23.363], [-1.285, 3.505, 23.504], [-10.886, 0.801, 23.383], [-2.748, 0.702, 24.136], [-12.391, 3.598, 23.963]]}, "structure_relaxed_in_r2scan": {"lattice_angstrom": [[0.0, 5.45, 0.0], [-19.269, 0.0, 0.0], [2.709, 2.551, 40.524]], "species": ["Ru", "Ru", "Ru", "Ru", "Ru", "Ru", "Ru", "Ru", "Ru", "Ru", "Zr", "Zr", "Zr", "Zr", "P", "Ru", "Ru", "Ru", "Zr", "Zr", "Ru", "Ru", "Zr", "Ga", "Zr", "P", "Ga", "P", "Ru", "Ga", "Zr", "Ga", "P", "P", "Ga", "P", "P", "P", "Ga", "Ga", "P", "Ga", "Ga", "P", "Ga", "Ga", "Ga", "Ga", "Ga", "Ga", "P", "P", "P", "P", "P", "Ga", "P", "Ga", "P", "Ga", "P", "Ga", "P", "Ga", "P", "Ga", "P", "Ga", "P", "Ga", "P", "Ga", "P", "Ga", "P", "Ga", "P", "Ga", "P", "Ga", "P", "Ga", "P", "Ga", "P", "Ga", "P", "Ga", "P", "Ga", "P", "Ga", "P", "Ga", "P", "Ga", "P", "Ga", "P", "Ga", "P", "Ga", "P", "Ga", "P", "Ga", "P", "Ga", "P", "Ga", "P", "Ga", "P", "Ga", "P", "Ga", "P", "Ga", "P", "Ga", "P", "Ga", "P", "Ga", "P", "P", "P", "P", "P", "P", "Ga", "Ga", "Ga", "Ga", "Ga", "Ga", "Ga", "P", "Ga", "Ga", "P", "Ga", "P", "P", "P", "P", "Ga", "P", "Ga", "P", "Ga", "Ga", "Ga", "P", "P", "Zr", "Ga", "Ru", "P", "P", "Ga", "Ga", "Ga", "P", "Zr", "P", "Zr", "Ru", "P", "Zr", "Ru", "Zr", "Ru", "Ru", "Ru", "Zr", "Zr", "Zr", "Zr", "Ru", "Ru", "Ru", "Ru", "Ru", "Ru", "Ru", "Ru", "Ru", "Ru", "Zr", "Zr", "Ru", "Ru", "Zr", "Zr", "Ru", "Ru", "Zr", "Zr", "Ru", "Ru", "Zr", "Zr", "Ru", "Ru", "Ru", "Ru", "Ru", "Ru", "Ru", "Ru", "Ru", "Ru", "Zr", "Zr", "Ru", "Ru", "Zr", "Zr", "Ru", "Ru", "Zr", "Zr", "Ru", "Ru", "Zr", "Zr"], "cartesian_positions_angstrom": [[-8.154, 2.424, -15.89], [-17.703, 5.181, -15.885], [-8.17, 4.975, -15.776], [-17.679, 2.252, -15.898], [-0.755, 3.679, -15.692], [-10.424, 1.031, -15.643], [-12.676, 5.066, -15.087], [-2.893, 2.342, -15.254], [-2.954, 5.045, -15.204], [-12.663, 2.342, -15.219], [-5.696, 0.786, -14.722], [-15.263, 3.848, -14.755], [-0.436, 0.947, -14.163], [-10.394, 3.786, -13.927], [-14.214, 1.089, -14.102], [-7.166, 3.571, -13.806], [-16.425, 0.957, -13.803], [-4.518, 3.602, -13.642], [-18.215, 3.666, -13.618], [-8.56, 0.958, -13.475], [-11.362, 1.058, -13.154], [-1.84, 3.727, -13.11], [-3.137, 0.896, -12.698], [-5.953, 1.943, -12.236], [-13.15, 2.764, -12.252], [-8.495, 4.215, -11.966], [-16.237, 4.535, -11.97], [-0.406, 5.097, -11.901], [-13.937, 5.359, -12.176], [-17.24, 2.066, -11.672], [-5.92, 4.778, -11.606], [-0.654, 2.237, -11.575], [-11.683, 4.818, -11.633], [-3.511, 3.752, -11.508], [-10.251, 2.467, -11.428], [-5.827, 1.4, -9.804], [-13.42, 1.52, -9.815], [-1.789, 1.442, -9.606], [-3.738, 5.512, -9.706], [-15.157, 5.345, -9.733], [-17.176, 1.157, -9.542], [-7.881, 5.456, -9.66], [0.05, 5.412, -9.568], [-9.661, 1.462, -9.427], [-11.559, 5.561, -9.427], [-13.494, 2.688, -7.736], [-5.785, 2.737, -7.766], [-17.262, 2.673, -7.736], [-1.938, 2.761, -7.687], [-9.619, 2.81, -7.559], [-3.854, 4.134, -7.764], [-15.358, 4.072, -7.74], [-7.697, 4.125, -7.708], [-19.22, 4.005, -7.711], [-11.582, 4.08, -7.634], [-11.576, 0.012, -5.747], [-13.489, 1.358, -5.785], [-7.678, 0.024, -5.768], [-9.626, 1.35, -5.736], [-3.851, 0.0, -5.791], [-5.761, 1.39, -5.812], [0.028, -0.01, -5.807], [-1.92, 1.354, -5.79], [-15.399, -0.022, -5.799], [-17.315, 1.355, -5.778], [-9.634, 2.725, -3.854], [-11.561, 4.088, -3.854], [-5.781, 2.725, -3.854], [-7.708, 4.088, -3.854], [-1.927, 2.725, -3.854], [-3.854, 4.088, -3.854], [-17.342, 2.725, -3.854], [0.0, 4.088, -3.854], [-13.488, 2.725, -3.854], [-15.415, 4.088, -3.854], [-7.708, 0.0, -1.927], [-9.634, 1.362, -1.927], [-3.854, 0.0, -1.927], [-5.781, 1.362, -1.927], [-19.269, 0.0, -1.927], [-1.927, 1.362, -1.927], [-15.415, 0.0, -1.927], [-17.342, 1.362, -1.927], [-11.561, 0.0, -1.927], [-13.488, 1.362, -1.927], [-5.781, 2.725, 0.0], [-7.708, 4.088, 0.0], [-1.927, 2.725, 0.0], [-3.854, 4.088, 0.0], [-17.342, 2.725, 0.0], [0.0, 4.088, 0.0], [-13.488, 2.725, 0.0], [-15.415, 4.088, 0.0], [-9.634, 2.725, 0.0], [-11.561, 4.088, 0.0], [-3.854, 0.0, 1.927], [-5.781, 1.362, 1.927], [-19.269, 0.0, 1.927], [-1.927, 1.362, 1.927], [-15.415, 0.0, 1.927], [-17.342, 1.362, 1.927], [-11.561, 0.0, 1.927], [-13.488, 1.362, 1.927], [-7.708, 0.0, 1.927], [-9.634, 1.362, 1.927], [-1.927, 2.725, 3.854], [-3.854, 4.088, 3.854], [-17.342, 2.725, 3.854], [0.0, 4.088, 3.854], [-13.488, 2.725, 3.854], [-15.415, 4.088, 3.854], [-9.634, 2.725, 3.854], [-11.561, 4.088, 3.854], [-5.781, 2.725, 3.854], [-7.708, 4.088, 3.854], [0.004, 0.013, 5.764], [-1.941, 1.355, 5.771], [-15.4, -0.002, 5.781], [-17.328, 1.36, 5.765], [-11.57, -0.008, 5.786], [-13.485, 1.368, 5.793], [-7.714, 0.005, 5.787], [-9.642, 1.358, 5.781], [-3.866, -0.011, 5.785], [-5.785, 1.364, 5.798], [-19.262, 4.056, 7.646], [-3.873, 4.088, 7.729], [-15.39, 4.115, 7.721], [-7.725, 4.077, 7.717], [-11.577, 4.071, 7.709], [-17.303, 2.744, 7.675], [-1.932, 2.725, 7.688], [-5.804, 2.717, 7.741], [-9.647, 2.717, 7.711], [-13.503, 2.708, 7.748], [-19.193, 5.433, 9.523], [-3.866, 5.526, 9.615], [-17.316, 1.351, 9.553], [-11.59, 5.438, 9.623], [-15.388, 5.466, 9.678], [-1.871, 1.322, 9.582], [-7.739, 5.331, 9.704], [-5.851, 1.346, 9.701], [-9.643, 1.337, 9.628], [-13.478, 1.426, 9.734], [-3.822, 4.056, 11.432], [-1.853, 2.777, 11.403], [-19.188, 4.149, 11.489], [-5.764, 2.769, 11.611], [-15.575, 4.044, 11.558], [-17.455, 2.504, 11.596], [-10.353, 2.438, 11.591], [-13.52, 2.883, 11.696], [-11.626, 4.371, 11.708], [-7.81, 4.098, 11.79], [-8.214, 1.275, 12.748], [-18.685, 0.532, 13.045], [-10.95, 0.543, 13.386], [-2.037, 2.115, 13.645], [-13.089, 1.566, 13.687], [-3.365, 4.285, 13.697], [-16.084, 4.902, 13.717], [-6.506, 4.861, 13.808], [-5.971, 2.015, 14.016], [-18.821, 3.229, 14.246], [-16.327, 2.402, 14.266], [-10.407, 3.499, 14.383], [-1.081, 0.501, 14.972], [-9.335, 0.839, 15.022], [-13.618, 3.734, 15.169], [-7.835, 2.992, 15.222], [-3.893, 0.938, 15.364], [-14.814, 0.955, 15.276], [-17.614, 0.688, 15.403], [-5.198, 3.74, 15.508], [-2.15, 3.513, 15.976], [-11.886, 0.927, 15.938], [-6.88, 0.624, 16.338], [-16.458, 3.732, 16.498], [-9.403, 4.759, 16.811], [-19.154, 2.064, 16.943], [-19.171, 4.841, 17.061], [-9.58, 2.119, 17.01], [-11.743, 3.618, 17.177], [-2.065, 0.795, 17.502], [-4.375, 2.256, 17.661], [-14.067, 5.075, 17.572], [-14.014, 2.197, 17.55], [-4.363, 4.814, 17.692], [-7.062, 3.397, 18.093], [-16.704, 0.937, 18.122], [-8.548, 0.724, 18.784], [-18.153, 3.465, 18.823], [-1.912, 3.502, 19.011], [-11.513, 0.765, 18.934], [-5.952, 0.719, 19.18], [-15.509, 3.593, 19.222], [-9.853, 3.506, 19.585], [-0.226, 0.786, 19.634], [-3.361, 0.793, 19.663], [-12.89, 3.577, 19.455], [-4.758, 3.483, 20.289], [-14.349, 0.869, 20.162], [-7.486, 4.787, 20.8], [-17.078, 2.137, 20.812], [-7.487, 2.175, 20.785], [-17.116, 4.963, 20.779], [-0.065, 3.522, 21.158], [-9.68, 0.816, 21.122], [-2.344, 4.871, 21.505], [-11.936, 2.218, 21.392], [-2.314, 2.082, 21.512], [-11.931, 4.885, 21.425], [-5.151, 0.756, 22.034], [-14.705, 3.58, 21.893], [-6.47, 3.469, 22.692], [-16.014, 0.808, 22.668], [-19.178, 0.77, 22.703], [-9.52, 3.52, 22.705], [-3.893, 3.419, 23.09], [-13.508, 0.85, 22.956], [-7.947, 0.798, 23.444], [-17.476, 3.504, 23.332], [-1.238, 3.474, 23.504], [-10.827, 0.862, 23.418], [-2.749, 0.642, 24.072], [-12.371, 3.622, 23.898]]}}], "notes_on_the_results": {"notes": ["in its cell the two crystals have mixed, so the interface isn't abrupt: the barrier there is that of the mixed layer found, and not of the contact's own crystal and face, and the interface energy includes the heat of that reaction, as far as this thin cell and short search let it go", "the search could add or remove atoms at the chemical potentials given, as if from a reservoir, and the interface energy includes what that gained; had the two crystals been their only source, with pure elements left over, the same cells would give 0.59 J/m², or less if those elements reacted in turn"]}, "run_times": ["structure search with the learned potential PET-MAD (227 atoms): 1,044 s on 16 vCPUs (AMD EPYC).", "r²SCAN relaxation in our DFT code (227 atoms): 1,645 s on 60 vCPUs (AMD EPYC).", "r²SCAN single point in our DFT code (227 atoms): 1,012 s on 60 vCPUs (AMD EPYC)."]}